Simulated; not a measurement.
{"formula": "RuIn3", "space_group": "P4_2/mnm", "property": "point defect", "of": {"defect": "In vacancy", "site": ["In", "4c", 0, 0.5, 0]}, "method": {"name": "DD-RSH-CAM supercell at one k-point, with the atoms held where r²SCAN left them after a search in PBEsol, and corrected for its size", "program": "VASP 6.6.1, with our DFT code for the band gap and the permittivities, and pydefect 0.10.1 for the correction", "known_error": "This sort of defect wasn't checked systematically, but donors' levels deeper than 0.1 eV were 0.4 eV from measured ones on average, and anion vacancies' 0.2 eV."}, "notes": ["VASP then ran DD-RSH-CAM on four of the defect's structures and on the perfect cell, with the atoms held. Those are the states that were stable in r²SCAN or might become so, and the hybrid hasn't tested any other charge. The valence-band top is the perfect cell's highest level, moved by r²SCAN's step from its k-point to the true top, and the gap of 0.4 eV is DD-RSH-CAM's by our DFT code. DD-RSH-CAM's share of exact exchange falls from 100% at short range to 5% at long range, which is the inverse of the crystal's electronic permittivity, and is half way between at 0.4 Å. Where a band edge is made of d levels whose shell isn't full, DD-RSH-CAM's gap can be far too wide: by 1 to 3 eV in the monoxides from MnO to NiO (Liu et al., 2020, J. Phys.: Condens. Matter 32, 015502). In our tests it is 0.7 eV too wide in TiO₂, whose shell is empty, and in LiCoO₂, whose cobalt has no moment, it is 6.5 eV where HSE06 gives 4.2.", "The remaining notes are on the crystal's structure and ground state.", "In an intermetallic compound, boride, carbide or silicide of a transition metal, the gap in r²SCAN can be too wide as well as too narrow."], "caution": "Some of these results are doubtful; see the notes after them.", "values": {"host_band_gap_eV": 0.37}, "structure": {"cell": {"a": 7.023, "c": 7.298}, "sites": [["Ru", "4f", 0.1561, 0.1561, 0], ["In", "4c", 0, 0.5, 0], ["In", "8j", 0.3449, 0.3449, 0.2636]], "relaxed_in": "r²SCAN", "starting_structure": "a calculated one from the Materials Project"}, "ground_state": {"method": "r²SCAN", "program": "our DFT code", "energy_above_hull_meV_per_atom": 0, "magnetic_order": "none"}, "notes_on_the_results": {"notes": ["Charges from +3 to −3 were calculated, in a supercell of 48 atoms whose images lie 9.9 Å apart. There, at one mean-value k-point, away from Γ, VASP relaxed 21 defect structures with PBEsol, and then, with r²SCAN, the best at each charge that the defect held. A relaxation stops, often at its first step in the second functional, once it is predicted to gain under 4 meV more in the first or 8 meV in the second, and that gain is counted. One that runs out of steps may have up to 50 meV left. The size correction (after Kumagai and Oba) uses a static permittivity of 35 to 39 by axis. Of two sites it is on the one that is lowest at a charge of +1, by 0.42 eV in PBEsol. Its other charges were started only there, and on another site its levels may differ.", "As the Fermi level rises through the gap, the defect's charge seems to go from +1 to −1. (+1/−1) isn't settled: at a charge of 0, not every starting structure settled in the search for a distortion that traps its hole. Whatever that state's energy, the charges +1 and −1 cross 0.18 eV above the valence-band top and 0.19 eV below the conduction-band bottom, so the acceptor level is at least that deep. The charge of +1 may not be stable at all, since the state at a charge of 0 may lie lower.", "Counting from the valence-band top, the study from r²SCAN's energies, in HSE06's gap of 0.6 eV, has (+3/+1) unsettled at 0.04 eV; (+1/−1) unsettled at 0.06 eV; (−1/−3) unsettled at 0.45 eV. Not all of that study's levels are settled.", "At a charge of +1, its 2 nearest Ru (at first 2.65 Å away) move about 0.1 Å outwards, and its 4 nearest In (at first 3.17 Å away) move about 0.05 Å inwards. At a charge of −1, its 2 nearest Ru (at first 2.65 Å away) move about 0.1 Å outwards, and its 4 nearest In (at first 3.17 Å away) move about 0.1 Å inwards.", "This method has missed carriers that trap themselves on low-spin Co in its oxides, so it may miss one on Ru here, and a level near a band edge may in truth be deeper. Not every starting structure settled in the search for a distortion that traps a hole at a charge of −1, so a lower state at a charge of 0 may have been missed.", "The study in r²SCAN has these doubts, which the hybrid hasn't tested. A separate search, for the crystal's doping limits, found this defect lower, with a formation energy at the valence-band top of 1.98 eV at a charge of +2, though perhaps on another site. So a stable charge or a level may be missing or wrong here."]}, "run_times": {"this_property": ["Our DFT code, r²SCAN DFPT permittivity and Born charges with their ground state (16 atoms, 108 k-points, 108-point k-mesh for the density and further k-points of its own for the field's response): 41 s on 16 vCPUs (AMD EPYC).", "Our DFT code, RPA@r²SCAN dielectric matrix at one q-point with its ground state (16 atoms, 2 k-points, 1,502 empty bands, 150 eV screening cutoff): 52 s on 16 vCPUs (AMD EPYC).", "Our DFT code, DD-RSH-CAM single point (16 atoms, 54 k-points): 89 s on 16 vCPUs (AMD EPYC).", "Our DFT code, DD-RSH-CAM's screened stand-in single point with band energies (16 atoms, 54 k-points, bands at 7 k-points): 4.3 min on 16 vCPUs (AMD EPYC).", "Our DFT code, r²SCAN single point (16 atoms, 36 k-points): 10 s on 4 vCPUs (AMD EPYC).", "Our DFT code, HSE06 single point with band energies (16 atoms, 54 k-points, bands at 7 k-points): 4.2 min on 16 vCPUs (AMD EPYC).", "Our DFT code, r²SCAN single point with band energies (16 atoms, 54 k-points, bands at 4 k-points): 9 s on 4 vCPUs (AMD EPYC).", "Our DFT code, r²SCAN DFPT Γ-point phonons, permittivity and Born charges with their ground state (16 atoms, 108 k-points, 108-point k-mesh for the density and further k-points of its own for the field's response): 2.0 min on 16 vCPUs (AMD EPYC).", "pydefect, finite-size charge corrections, 28 runs: 2 to 3 s each on 4 vCPUs, summing to 58 s.", "Its runs, timed or not, include those on the perfect crystal, and the semilocal search for the defect's structures."]}}